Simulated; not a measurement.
{"formula": "Pb2Cu10O4(SeO3)4Cl7", "space_group": "Cm", "property": "magnetic ground state among collinear orders", "method": {"name": "r²SCAN+rVV10", "program": "dft", "known_error": "On insulators without a U in our tests, it told rightly whether a magnet has a net moment or is an antiferromagnet in 124 of 135, missed measured ordered moments by 0.4 μB on average, and gave an order to 9 of 22 that really have none. Its competing phases and elements may have used any of our builds. Put on one zero, their energies agreed within 0.13 meV per atom in nine of ten, but about one magnetic run in fifty ended in another state."}, "notes": ["The moments are spins alone, and a site's is that within a sphere whose radius is about 0.4 of its atom's shortest bond.", "A label such as Cu5 counts that element's sites, in the structure's order.", "The values with spin–orbit coupling rest on a further run, with no atom moved and the spins started along c. All the others leave it out.", "r²SCAN binds monovalent Cu in oxides too weakly against divalent Cu and the metal, by about 0.1 eV for each Cu atom in our test against measurement. So it makes Cu₂O unstable against CuO and Cu, though the real one is stable. r²SCAN binds monovalent Cu in halides too weakly against divalent Cu and the metal, by 0.3 to 0.5 eV for each Cu atom in our tests against measurement. So it makes the real CuCl, CuBr and CuI unstable, and halides with less Cu too stable.", "Without a U, the gap in r²SCAN+rVV10 of a compound with moments on an open d shell can be several times too narrow."], "caution": "Some of these results are doubtful; see the notes after them.", "values": {"magnetic_order": "ferrimagnetic", "kind_of_order_is_decided_in_this_method": false, "net_moment_μB_per_formula_unit": 3.0, "magnetisation_T": 0.052, "site_moments_μB": {"Cu5": 0.64, "Cu3": -0.61, "Cu6": -0.61, "Cu2": 0.61, "Cu1": -0.59, "Cu7": 0.63, "Cu8": 0.65, "Cl4": -0.04, "Cl7": -0.04, "Cl3": 0.07, "Cl1": -0.06, "O6": 0.12, "O7": 0.12, "O5": 0.04, "O8": 0.04, "O4": 0.23, "O1": 0.04, "O9": 0.05, "O12": 0.05}, "with_spin_orbit": {"sizes_of_spin_moments_μB": {"Cu": {"from": 0.0, "to": 0.64}, "O": {"from": 0.0, "to": 0.23}}, "net_spin_moment_μB_per_formula_unit": 2.99}, "without_it_on_the_same_k_points": {"sizes_of_spin_moments_μB": {"Cu": {"from": 0.0, "to": 0.65}, "O": {"from": 0.0, "to": 0.23}}, "net_spin_moment_μB_per_formula_unit": 3.0}, "list_of_orders": [{"order": "spins opposed in all of the Cu–Cu pairs at 2.96 Å, none at 2.97 Å, 1/5 at 3.15 Å, none at 3.18 Å and all at 6.24 Å", "energy_meV_per_magnetic_atom": -26}, {"order": "spins opposed in all of the Cu–Cu pairs at 2.96 Å, none at 2.97 Å, 1/5 at 3.15 Å, none at 3.18 Å and none at 6.24 Å", "energy_meV_per_magnetic_atom": -26}, {"order": "the ground state's order (spins opposed in all of the Cu–Cu pairs at 2.96 Å, none at 2.97 Å, 1/5 at 3.15 Å, 1/3 at 3.18 Å and none at 6.24 Å)", "energy_meV_per_magnetic_atom": -25}, {"order": "spins opposed in all of the Cu–Cu pairs at 2.96 Å, none at 2.97 Å, 1/5 at 3.15 Å, 2/3 at 3.18 Å and none at 6.24 Å", "energy_meV_per_magnetic_atom": -24}, {"order": "parallel spins", "energy_meV_per_magnetic_atom": 0}]}, "structure": {"cell": {"a": 18.408, "b": 6.154, "c": 12.612, "beta": 110.13}, "sites": [["Pb", "2a", 0, 0, 0], ["Pb", "2a", 0.4515, 0, 0.6821], ["Cu", "2a", 0.1521, 0, 0.8798], ["Cu", "2a", 0.2983, 0, 0.8013], ["Cu", "2a", 0.6243, 0, 0.4824], ["Cu", "2a", 0.7251, 0, 0.84], ["Cu", "2a", 0.7258, 0, 0.3408], ["Cu", "2a", 0.8262, 0, 0.1971], ["Cu", "4b", 0.1765, 0.2406, 0.1156], ["Cu", "4b", 0.2748, 0.2441, 0.5695], ["Se", "2a", 0.1246, 0, 0.6048], ["Se", "2a", 0.3265, 0, 0.0759], ["Se", "2a", 0.5436, 0, 0.1829], ["Se", "2a", 0.9071, 0, 0.4987], ["Cl", "2a", 0.0232, 0, 0.775], ["Cl", "2a", 0.2223, 0, 0.3295], ["Cl", "2a", 0.4276, 0, 0.9062], ["Cl", "2a", 0.5034, 0, 0.4773], ["Cl", "2a", 0.6301, 0, 0.8953], ["Cl", "2a", 0.82, 0, 0.7843], ["Cl", "2a", 0.9475, 0, 0.204], ["O", "2a", 0.1348, 0, 0.0195], ["O", "2a", 0.1831, 0, 0.7457], ["O", "2a", 0.2677, 0, 0.9348], ["O", "2a", 0.3166, 0, 0.6622], ["O", "2a", 0.6132, 0, 0.3119], ["O", "2a", 0.7201, 0, 0.1905], ["O", "2a", 0.731, 0, 0.4912], ["O", "2a", 0.838, 0, 0.3695], ["O", "4b", 0.0724, 0.2864, 0.1192], ["O", "4b", 0.1655, 0.2126, 0.5611], ["O", "4b", 0.2856, 0.2134, 0.1189], ["O", "4b", 0.3781, 0.286, 0.5622]], "relaxed_in": "r²SCAN+rVV10", "starting_structure": "a measured one from the Crystallography Open Database"}, "ground_state": {"method": "r²SCAN+rVV10", "program": "dft", "energy_above_hull_meV_per_atom": 24}, "notes_on_the_results": {"notes": ["By their coarse meshes of k-points, the list's energies can be several meV off.", "The crystal's relaxation began in space group C2/m with 39 atoms in the primitive cell, and didn't keep that symmetry.", "The magnetic order is undecided, since the lowest states are too close to rank with confidence. One of them has opposed spins and no net moment, and the values are for another. Spins are parallel out to 2.96 Å, and opposed in all of the Cu3–Cu5 pairs at 3.00 Å and in all of the Cu5–Cu6 pairs at 3.00 Å.", "No state is clearly lower than this one, of those found from 68 collinear starts. The list's distances and energies, per magnetic atom, are from rougher runs with fewer k-points, on the structure relaxed from parallel spins. With the two compared states relaxed and with the full k-points, this state lies 29 meV per magnetic atom below parallel spins. The list leaves out further states, from −24 up. The atoms that count as magnetic here are 9/10 of the Cu.", "The ground state's band edges weren't searched for again with spin–orbit coupling, so its gap with that may be too wide."]}}